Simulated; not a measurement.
{"formula": "Ac2Fe2Ge2C", "space_group": "C2/m", "property": "plasma frequency and Fermi velocity", "method": {"name": "r²SCAN", "program": "The DFT code and BoltzTraP2 26.3.1", "known_error": "In our tests on 28 metals, its plasma frequencies missed the measured ones by 13% in the median and were mostly too high, most of all in the magnets Fe and FeSn, at 1.7 and 2.6 times the measured."}, "notes": ["BoltzTraP2 interpolated the bands from 2810 irreducible k-points. The sums over the Fermi surface are at 300 K, without spin–orbit coupling, averaged over magnetic domains. The plasma frequency is Drude's, unscreened. All electrons are taken to have one mean free path λ, which isn't calculated. Correlations that make electrons heavier are left out.", "These are the figures of the magnetic order that is given, and can change much with that order.", "The remaining notes are on the crystal's structure and ground state.", "r²SCAN puts the magnetic metals Cr, Fe and Co too low in energy beside many of their compounds, so one that has been made can seem unstable, most of all where that element is among its competing phases.", "r²SCAN can give a metal moments that are too large, or that the real one lacks, and can choose the wrong order."], "caution": "Some of these results are doubtful; see the notes after them.", "values": {"plasma_frequency_eV": 0.92, "rms_fermi_velocity_1e5_m_per_s": 2.61, "resistivity_times_mean_free_path_1e-16_ohm_m2": 160, "lowest_plasma_frequency_eV": 0.76, "highest_plasma_frequency_eV": 1.02, "resistivity_times_mean_free_path_along_best_axis_1e-16_ohm_m2": 136, "resistivity_times_mean_free_path_along_worst_axis_1e-16_ohm_m2": 214}, "structure": {"cell": {"a": 11.694, "b": 4.233, "c": 7.466, "beta": 127.91}, "sites": [["Ac", "4i", 0.4467, 0, 0.7025], ["Fe", "4i", 0.1834, 0, 0.0834], ["Ge", "4i", 0.191, 0, 0.7569], ["C", "2a", 0, 0, 0]], "relaxed_in": "r²SCAN", "starting_structure": "a calculated one from the Alexandria database"}, "ground_state": {"method": "r²SCAN", "program": "dft", "energy_above_hull_meV_per_atom": 34, "magnetic_order": "antiferromagnetic"}, "notes_on_the_results": {"notes": ["The plasma frequency is 1.02 eV along b, 0.97 at 20° from [101] and 0.76 at 10° from [10−1], with a root mean square of 0.92. On their own k-mesh, these sums have 0.10 states per eV and atom at the Fermi level.", "The resistivity times λ is 136 × 10⁻¹⁶ Ω m² along b, 148 at 22° from [101] and 214 at 8° from [10−1], with a harmonic mean of 160.", "In this method it has few carriers, whose number rests on a slight overlap of the bands, so these figures are only rough.", "The remaining notes are on the crystal's structure and ground state.", "In its magnetic order, a distortion strains the crystal by up to 0.5% and shifts atoms by up to 0.04 Å, which is averaged out in the structure that is given."]}, "run_times": {"this_property": ["r²SCAN single point with band energies, 12 runs (14 atoms, 384 k-points, spin-polarised): from 2.3 min (bands at 507 k-points) to 6.3 min (bands at 562 k-points) on 16 vCPUs, summing to 54 min.", "BoltzTraP2, band interpolation and Boltzmann transport, 4 runs (14 atoms): from 5 s (12 bands, 162 irreducible k-points) to 49 s (12 bands, 2,810 irreducible k-points) on 4 vCPUs (AMD EPYC), summing to 66 s.", "Together these used 14 vCPU-hours."]}}